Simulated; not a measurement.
{"reaction": "ZnH(NH2) → Zn + NH3", "what": "Reductive elimination of H–NH2 from amidohydridozinc, in the gas", "ligands": {"NH2": "amido"}, "about": "Each species is calculated as one uncharged molecule in vacuum, in its lowest form found, whatever its form in a real solid, liquid or vapour. Molecules are chosen to fill series, and some have never been made.", "series": ["Reductive elimination of H–NH2 from MH(NH2), in the gas", "Reductive elimination of H–X from ZnHX, in the gas"], "method": {"program": "The DFT code, in Gaussian basis sets, with all electrons and scalar relativity (X2C).", "structures": "Shapes, conformers and spins were searched with the learned potential OrbMol-v2. The lowest few of each spin were then relaxed in PBE0-D3(BJ), which also gave the harmonic vibrations. That used x2c-TZVPPall on C and H, and the energies' basis on other atoms.", "energies": "Single points on those structures, each with a search for lower electronic states, in x2c-TZVPPall (quadruple zeta from K on) with added diffuse functions, and with no counterpoise correction. Open shells are unrestricted, and so is a singlet where that lowers it. Each species has the spin that is lowest in ωB97M-V, which is the main method. ωB97M(2) is a double hybrid.", "CCSD(T)": "On restricted Hartree–Fock orbitals, in x2c-TZVPPall, plus MP2's change on going to x2c-QZVPPall with added diffuse functions. Hf to Hg instead have cc-pwCVTZ-PP and cc-pwCVQZ-PP, with core potentials. The valence is correlated, with any shells just under it, and the rest is frozen. It isn't extrapolated to a complete basis.", "thermal_terms": "An ideal gas at 1 bar, of rigid rotors with PBE0-D3(BJ)'s unscaled harmonic vibrations. The entropy of modes under about 100 cm⁻¹ is damped by Grimme's formula. Only one conformer counts, so entropies and free energies of floppy molecules are rough. All the methods share these terms, and the spin–orbit shift.", "charges_and_bond_orders": "Intrinsic charges and spin populations come from the DFT code's own form of intrinsic atomic orbitals, and bond orders are Wiberg–Mayer indices in similar orbitals.", "spin_orbit_coupling": "Only degenerate radicals' first-order lowering is counted, from their PBE0 orbitals, or for a free atom from the DFT code's built-in PBE atom."}, "check_against_measurements": "This reaction counts as unchecked, as the check had too few cases like it. On 16 measured enthalpies of reductive elimination (of H2, CH4, SiH4 or a halogen, mostly from groups 13 and 14), ωB97M-V is off by a mean of 11 kJ/mol (3.7%), and passes the marks that were set beforehand.", "check_of_the_search": "Of 139 random reactions that were searched again, with 2.5 times the effort and other random starts, 0 of 263 species and 2 of 32 saddles came out over 4 kJ/mol lower. The largest fall in a barrier was 41 kJ/mol (13%). The reaction enthalpies moved by a mean of 0.1 kJ/mol (0.04%). That leaves out 1 whose repeat hadn't ended.", "doubts": ["Some of these results are doubtful; see the notes after them."], "products_less_reactants": {"enthalpy_at_298_K_kJ_per_mol": {"ωB97M-V": 2.0, "PBE0-D3(BJ)": 0.8, "r²SCAN-D4": 20.6, "ωB97M(2)": 6.0, "CCSD(T)": 9.7}, "agreement": "The 5 values leave its sign open, as at least one is within 4 kJ/mol of zero. They span 20 kJ/mol.", "its_parts_kJ_per_mol": {"ωB97M-V electronic energy": -11.0, "spin–orbit shift": 0.0, "PBE0-D3(BJ) zero-point energy": 9.6, "heating to 298 K": 3.4}, "PBE0-D3(BJ)_entropy_at_298_K_J_per_mol_K": 93, "ωB97M-V_Gibbs_energy_at_1_bar_kJ_per_mol": {"298 K": -26, "500 K": -44, "700 K": -62}, "D3(BJ)_dispersion's_part_of_PBE0's_value_kJ_per_mol": 3.0}, "barrier": {"path": "One step, in the reactant's spin, in which a hydrogen moves from the centre to the ligand, which leaves. No other mechanism was searched, and one may be faster.", "search": "It's the lowest found in 16 tries with the learned potential OrbMol-v2, refined in PBE0-D3(BJ). It was followed downhill to both sides in PBE0-D3(BJ) too.", "check_against_measurements": "This reaction counts as unchecked, as the check had too few cases like it. A check on 9 measured activation energies (of β-hydride elimination from alkyls of B, Al and Ga, and of the decay of SiH4, Si2H6 and GeH4) missed its marks, as only 5 gave a saddle in PBE0. With ωB97M-V added for such saddles, 9 of the same cases give one, and ωB97M-V is off by a mean of 10 kJ/mol (6.3%), and most on Si2H6, whose saddle lies under its products. Its changes between like molecules are 83% off, and too few are clear for a verdict.", "from_the_separate_reactants_to_the_saddle_without_tunnelling": {"enthalpy_at_298_K_kJ_per_mol": {"ωB97M-V": 281.7, "PBE0-D3(BJ)": 261.8, "r²SCAN-D4": 254.1, "ωB97M(2)": 285.0, "CCSD(T)": 262.7}, "agreement": "The 5 values agree on its sign. They span 31 kJ/mol, or 11% of ωB97M-V's.", "its_parts_kJ_per_mol": {"ωB97M-V electronic energy": 291.3, "spin–orbit shift": 0.0, "PBE0-D3(BJ) zero-point energy": -9.5, "heating to 298 K": -0.2}, "PBE0-D3(BJ)_entropy_at_298_K_J_per_mol_K": 4, "ωB97M-V_Gibbs_energy_at_1_bar_kJ_per_mol": {"298 K": 281, "500 K": 280, "700 K": 280}, "D3(BJ)_dispersion's_part_of_PBE0's_value_kJ_per_mol": -0.3}, "saddle_in_PBE0-D3(BJ)": {"imaginary_wavenumber_cm⁻¹": 1075, "breaking": [{"bond": "Zn–H", "length_Å": 1.631, "order": 0.53}, {"bond": "Zn–N", "length_Å": 1.974, "order": 0.39}], "forming": [{"bond": "N–H", "length_Å": 1.803, "order": 0.42}], "moving_hydrogen's_intrinsic_charge_e": -0.15, "centre's_intrinsic_charge_e": 0.71, "atoms_Å": "Zn 0.000 0.000 0.000; H -0.591 1.433 0.506; N 0.165 0.555 1.887; H -0.506 0.368 2.628; H 0.937 1.081 2.293"}}, "rates": {"method": "Transition-state theory for this one path, with no tunnelling or recrossing. It's capped where the step or its reverse would outrun the collisions of hard spheres 5 Å across. It's the forward rate alone, in the high-pressure limit, so a small molecule at a reactor's pressure can be far slower, and a surface far faster. The rates aren't checked against measurements, and an error of 10 kJ/mol changes one 8-fold at 300 °C. The methods share their entropies, whose error can be tenfold too, and isn't in the spread.", "200 °C": {"log10_of_the_rate_per_s": {"ωB97M-V": -17.9, "PBE0-D3(BJ)": -15.7, "r²SCAN-D4": -14.9, "ωB97M(2)": -18.3, "CCSD(T)": -15.8}, "spread_across_methods_in_powers_of_ten": 3.4, "in_ωB97M-V": {"set_by": "the saddle", "ΔH_kJ_per_mol": 281, "log10_of_the_prefactor_of_exp(−ΔH/RT)_per_s": 13.1}}, "300 °C": {"log10_of_the_rate_per_s": {"ωB97M-V": -12.4, "PBE0-D3(BJ)": -10.6, "r²SCAN-D4": -9.9, "ωB97M(2)": -12.7, "CCSD(T)": -10.7}, "spread_across_methods_in_powers_of_ten": 2.8, "in_ωB97M-V": {"set_by": "the saddle", "ΔH_kJ_per_mol": 281, "log10_of_the_prefactor_of_exp(−ΔH/RT)_per_s": 13.1}}, "400 °C": {"log10_of_the_rate_per_s": {"ωB97M-V": -8.6, "PBE0-D3(BJ)": -7.0, "r²SCAN-D4": -6.4, "ωB97M(2)": -8.8, "CCSD(T)": -7.1}, "spread_across_methods_in_powers_of_ten": 2.4, "in_ωB97M-V": {"set_by": "the saddle", "ΔH_kJ_per_mol": 280, "log10_of_the_prefactor_of_exp(−ΔH/RT)_per_s": 13.2}}}, "species": [{"species": "ZnH(NH2)", "name": "amidohydridozinc", "formula": "H3NZn", "spin": "singlet", "starts_relaxed": {"by the learned potential": 24, "by DFT, until clearly higher": 3}, "in_PBE0-D3(BJ)": {"bonds_to_the_centre": [{"ligand": "H", "count": 1, "distances_Å": {"Zn–H": 1.504}, "bond_order": 0.63, "relaxed_force_constant_N_per_m": 237, "ligand's_intrinsic_charge_e": -0.47}, {"ligand": "NH2", "count": 1, "distances_Å": {"Zn–N": 1.805}, "bond_order": 0.48, "relaxed_force_constant_N_per_m": 298, "ligand's_intrinsic_charge_e": -0.7}], "angles_degrees": {"H–Zn–N": [176]}, "centre's_charge_e": {"intrinsic": 1.17, "Bader": 0.88}, "dipole_moment_D": 0.82, "highest_filled_level_eV": -6.85, "orbital_gap_eV": 6.47, "zero_point_energy_kJ_per_mol": 81.0, "entropy_at_298_K_J_per_mol_K": 260, "strongest_harmonic_infrared_bands_[cm⁻¹,km/mol]": [[325, 147], [466, 45], [504, 46], [731, 54], [2018, 108]], "atoms_Å": "Zn 0.000 0.000 0.000; H -0.321 0.316 -1.435; N 0.294 -0.316 1.753; H 0.136 -1.237 2.132; H 1.101 0.083 2.208"}}, {"species": "Zn", "name": "zinc atom", "formula": "Zn", "spin": "singlet", "spins_tried": ["singlet", "triplet"], "in_PBE0-D3(BJ)": {"dipole_moment_D": 0.0, "highest_filled_level_eV": -6.69, "orbital_gap_eV": 6.14, "zero_point_energy_kJ_per_mol": 0.0, "entropy_at_298_K_J_per_mol_K": 161, "atoms_Å": "Zn 0.000 0.000 0.000"}}, {"species": "NH3", "name": "ammonia", "formula": "H3N", "smiles": "N", "spin": "singlet"}], "notes_on_the_results": {"doubts": ["In ωB97M-V, the saddle is a mixture of spins (⟨S²⟩ is 0.15, against 0.00 for a pure singlet), and its energy isn't corrected for that."]}, "run_times": ["search over shapes, conformers and spins, with the learned potential OrbMol-v2, 2 runs (4 to 5 atoms): 11 to 34 s each on 4 vCPUs (AMD EPYC).", "PBE0-D3(BJ) relaxations and vibrations, in the DFT code, 3 runs (1 to 5 atoms): 7 to 99 s each on 4 vCPUs (AMD EPYC).", "single points in four functionals, with PBE0's charges and bond orders, in the DFT code, 4 runs (1 to 5 atoms): 11 to 66 s each on 4 vCPUs (AMD EPYC).", "CCSD(T) in a triple-zeta basis, and MP2 in a quadruple-zeta one, in the DFT code, 4 runs (1 to 5 atoms): 3 to 22 s each on 4 vCPUs (AMD EPYC).", "search for the saddle point, with the learned potential OrbMol-v2 (5 atoms): 57 s on 4 vCPUs (AMD EPYC).", "PBE0-D3(BJ) saddle search and vibrations, in the DFT code (5 atoms): 151 s on 4 vCPUs (AMD EPYC)."]}